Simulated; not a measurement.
{"formula": "BaTi2(P2O7)2", "space_group": "C2/c", "property": "magnetic ground state among collinear orders", "method": {"name": "r²SCAN+U (U = 1.4 eV on Ti)", "program": "dft", "known_error": "On oxides and halides with a U in our tests, it told rightly whether a magnet has a net moment or is an antiferromagnet in 158 of 184, missed measured ordered moments by 0.3 μB on average, and gave an order to 10 of 11 that really have none. Its competing phases and elements may have used one too. Put on one zero, their energies agreed within 0.13 meV per atom in nine of ten, but about one magnetic run in fifty ended in another state."}, "notes": ["The moments are spins alone, and a site's is that within a sphere whose radius is about 0.4 of its atom's shortest bond.", "A label such as Ti1 counts that element's sites, in the structure's order.", "A U can give moments to a compound with one d electron that really has none, as it does the metal SrVO₃, and VO₂, whose ions really pair."], "caution": "Some of these results are doubtful; see the notes after them.", "values": {"magnetic_order": "ferromagnetic", "kind_of_order_is_decided_in_this_method": false, "net_moment_μB_per_formula_unit": 2.0, "magnetisation_T": 0.085, "site_moments_μB": {"Ti1": 0.72, "Ti2": 0.72}, "list_of_orders": [{"order": "parallel spins", "energy_meV_per_magnetic_atom": 0}, {"order": "spins opposed in none of the Ti1–Ti1 pairs at 4.93 Å, none of the Ti2–Ti2 pairs at 5.06 Å, none of the Ti1–Ti2 pairs at 5.35 Å and all at 5.40 Å", "energy_meV_per_magnetic_atom": 0.1}, {"order": "spins opposed in none of the Ti1–Ti1 pairs at 4.93 Å, all of the Ti2–Ti2 pairs at 5.06 Å, half of the Ti1–Ti2 pairs at 5.35 Å and half at 5.40 Å", "energy_meV_per_magnetic_atom": 0.1}, {"order": "spins opposed in all of the Ti1–Ti1 pairs at 4.93 Å, none of the Ti2–Ti2 pairs at 5.06 Å, half of the Ti1–Ti2 pairs at 5.35 Å and half at 5.40 Å", "energy_meV_per_magnetic_atom": 0.2}]}, "structure": {"cell": {"a": 10.691, "b": 10.623, "c": 9.864, "beta": 102.65}, "sites": [["Ba", "4c", 0.25, 0.25, 0], ["Ti", "4a", 0, 0, 0], ["Ti", "4e", 0, 0.4472, 0.25], ["P", "8f", 0.0578, 0.3128, 0.5596], ["P", "8f", 0.2211, 0.0445, 0.2979], ["O", "8f", 0.0187, 0.179, 0.5825], ["O", "8f", 0.0356, 0.403, 0.8929], ["O", "8f", 0.0687, 0.3365, 0.4114], ["O", "8f", 0.1471, 0.0174, 0.4091], ["O", "8f", 0.1366, 0.0811, 0.1594], ["O", "8f", 0.1839, 0.4389, 0.2056], ["O", "8f", 0.1963, 0.3287, 0.6605]], "relaxed_in": "r²SCAN+U (U = 1.4 eV on Ti)", "starting_structure": "a calculated one from the Materials Project"}, "ground_state": {"method": "r²SCAN+U", "program": "dft", "energy_above_hull_meV_per_atom": 8}, "notes_on_the_results": {"notes": ["By their coarse meshes of k-points, the list's energies can be several meV off.", "The lowest orders that were compared lie within 1 meV per magnetic atom of each other, so in this method the crystal would order only below about 10 K, if at all, unless other pairs of spins couple more strongly.", "The magnetic order is undecided, since the lowest states are too close to rank with confidence. One of them has a net moment of 1.0 μB per formula unit, and the values are for another.", "This is the lowest state found from 11 collinear starts. The list's distances and energies, per Ti, are from rougher runs with fewer k-points, on the structure relaxed from parallel spins. The gap depends on the order: in r²SCAN+U and on the same k-points, another state, with a net moment of 1.0 μB per formula unit, has a gap that is 0.05 eV wider. In the rougher runs, an opposed order at +0.2 meV per Ti has a gap in r²SCAN+U that is 0.21 eV wider than parallel spins'. The list leaves out further states, from +0.1 up.", "The electrons with a U may settle in several states, and this is the lowest that a search found in this cell."]}}